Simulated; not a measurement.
{"material": "amorphous B₀.₇Hf₀.₃O₁N₀.₄₃ on GaN", "family": "amorphous insulators on GaN and silicon carbide", "design": {"channel": "GaN", "host": "B", "guest": "Hf", "share": 0.3, "nitrogen": 0.3}, "what": "one periodic stack of amorphous B₀.₇Hf₀.₃O₁N₀.₄₃ and GaN(0001), with two interfaces", "formula": "Ga120Hf16B37H18N145O59", "method": "Quenched from the melt with the learned potential PET-MAD, and partly relaxed in r²SCAN with the channel's inner planes held. The barriers use this stack's line-up, HSE06 edges for the channel, and dielectric-dependent PBE0 edges for the vibrating glass. The channel is two mirrored halves, whose backs are capped with hydrogen and face each other across a gap.", "check_against_measurements": {"summary": "Barriers for holes were compared with 18 photoemission values from three groups, mostly of simple oxides on GaN. A change of insulator within one group's values was 0.63 eV off, against 1.03 eV for predicting no change, but among the metal oxides alone it was hardly better than predicting no change. Barriers for electrons failed the same check (1.6 eV off, no better than no change), and oxynitrides, the interface's own dipole and the other properties are unchecked.", "properties": {"barrier for holes": {"bar": "missed, with an error in a change of 0.63 eV, where 0.5 was allowed and predicting no change gives 1.03", "least_change_taken_as_resolved": "0.65 eV"}}, "failed": {"barrier for electrons": "an error in a change of 1.63 eV, against a bar of 0.50 and 1.60 for predicting no change"}}, "known_limit": "Against 12 measured cases on GaN and SiC, ten of this method's conduction edges were within about 0.8 eV, as often high as low. MgO's was about 3 eV too low, and that of an oxide of Al and Ti 1.5 eV too high. So a change in the barrier for electrons between insulators was no better than predicting none.", "caveats": ["By our own rule, a cell is partly crystallised if its cations' strongest Bragg peak is over half a perfect crystal's. Glassy ones have 0.15 to 0.4 of it, and some lie between.", "The hybrid's gaps of these glasses can miss those of real films by about 2 eV either way. Silica's is 9.9 eV against a measured 8.9 (Afanas'ev and Stesmans, 2000), and MgO's barriers on GaN are 2.3 eV for holes and 0.1 for electrons, against a measured 1.2 and 2.8 (Supardan and colleagues, 2019)."], "quench_ps": 13.8, "partly_crystallised": false, "strongest_bragg_peak_of_the_cations": 0.153, "barriers_ev": {"electrons": 2.729, "holes": 0.545}, "r2scan_gap_at_one_k_point_ev": 1.403, "largest_force_left_ev_angstrom": 0.126, "structure_from_learned_potential": {"lattice_angstrom": [[9.567, 5.524, 0.0], [-9.567, 5.524, 0.0], [0.0, 0.0, 45.566]], "sites_fractional": [["Ga", 0.9993, 0.4955, 0.6155], ["Ga", 0.1644, 0.8321, 0.6087], ["Ga", 0.9976, 0.0022, 0.6127], ["Ga", 0.1672, 0.3329, 0.6142], ["Ga", 0.3325, 0.6688, 0.6146], ["Ga", 0.3245, 0.1651, 0.6162], ["Ga", 0.5002, 0.4932, 0.618], ["Ga", 0.6622, 0.8338, 0.6159], ["Ga", 0.4963, 0.0014, 0.6187], ["Ga", 0.6634, 0.3345, 0.6135], ["Ga", 0.8279, 0.6654, 0.6162], ["Ga", 0.8262, 0.1671, 0.6176], ["N", 0.1609, 0.6629, 0.6012], ["N", 0.3319, 0.9993, 0.6023], ["N", 0.1622, 0.1656, 0.5992], ["N", 0.3349, 0.5017, 0.6026], ["N", 0.4998, 0.8383, 0.602], ["N", 0.492, 0.3273, 0.6006], ["N", 0.6621, 0.6666, 0.6021], ["N", 0.8296, 0.0013, 0.6024], ["N", 0.6615, 0.1638, 0.6009], ["N", 0.8358, 0.5027, 0.6022], ["N", 0.9977, 0.834, 0.6014], ["N", 0.9952, 0.3299, 0.6017], ["Ga", 0.1658, 0.6645, 0.5576], ["Ga", 0.3361, 0.0024, 0.5584], ["Ga", 0.1669, 0.167, 0.5575], ["Ga", 0.3345, 0.5, 0.5592], ["Ga", 0.5008, 0.8353, 0.559], ["Ga", 0.4987, 0.3329, 0.5585], ["Ga", 0.665, 0.6662, 0.5592], ["Ga", 0.8321, 0.0007, 0.5589], ["Ga", 0.6661, 0.1658, 0.5588], ["Ga", 0.8338, 0.5003, 0.5588], ["Ga", 0.9983, 0.8332, 0.5577], ["Ga", 0.9987, 0.3319, 0.5588], ["N", 0.0, 0.5, 0.5447], ["N", 0.1667, 0.8333, 0.5447], ["N", 0.0, 0.0, 0.5447], ["N", 0.1667, 0.3333, 0.5447], ["N", 0.3333, 0.6667, 0.5447], ["N", 0.3333, 0.1667, 0.5447], ["N", 0.5, 0.5, 0.5447], ["N", 0.6667, 0.8333, 0.5447], ["N", 0.5, 0.0, 0.5447], ["N", 0.6667, 0.3333, 0.5447], ["N", 0.8333, 0.6667, 0.5447], ["N", 0.8333, 0.1667, 0.5447], ["Ga", 0.0, 0.5, 0.5018], ["Ga", 0.1667, 0.8333, 0.5018], ["Ga", 0.0, 0.0, 0.5018], ["Ga", 0.1667, 0.3333, 0.5018], ["Ga", 0.3333, 0.6667, 0.5018], ["Ga", 0.3333, 0.1667, 0.5018], ["Ga", 0.5, 0.5, 0.5018], ["Ga", 0.6667, 0.8333, 0.5018], ["Ga", 0.5, 0.0, 0.5018], ["Ga", 0.6667, 0.3333, 0.5018], ["Ga", 0.8333, 0.6667, 0.5018], ["Ga", 0.8333, 0.1667, 0.5018], ["N", 0.1667, 0.6667, 0.4877], ["N", 0.3333, 1.0, 0.4877], ["N", 0.1667, 0.1667, 0.4877], ["N", 0.3333, 0.5, 0.4877], ["N", 0.5, 0.8333, 0.4877], ["N", 0.5, 0.3333, 0.4877], ["N", 0.6667, 0.6667, 0.4877], ["N", 0.8333, 1.0, 0.4877], ["N", 0.6667, 0.1667, 0.4877], ["N", 0.8333, 0.5, 0.4877], ["N", 0.0, 0.8333, 0.4877], ["N", 1.0, 0.3333, 0.4877], ["Ga", 0.1667, 0.6667, 0.4448], ["Ga", 0.3333, 1.0, 0.4448], ["Ga", 0.1667, 0.1667, 0.4448], ["Ga", 0.3333, 0.5, 0.4448], ["Ga", 0.5, 0.8333, 0.4448], ["Ga", 0.5, 0.3333, 0.4448], ["Ga", 0.6667, 0.6667, 0.4448], ["Ga", 0.8333, 1.0, 0.4448], ["Ga", 0.6667, 0.1667, 0.4448], ["Ga", 0.8333, 0.5, 0.4448], ["Ga", 0.0, 0.8333, 0.4448], ["Ga", 1.0, 0.3333, 0.4448], ["N", 0.0, 0.5, 0.4307], ["N", 0.1667, 0.8333, 0.4307], ["N", 0.0, 0.0, 0.4307], ["N", 0.1667, 0.3333, 0.4307], ["N", 0.3333, 0.6667, 0.4307], ["N", 0.3333, 0.1667, 0.4307], ["N", 0.5, 0.5, 0.4307], ["N", 0.6667, 0.8333, 0.4307], ["N", 0.5, 0.0, 0.4307], ["N", 0.6667, 0.3333, 0.4307], ["N", 0.8333, 0.6667, 0.4307], ["N", 0.8333, 0.1667, 0.4307], ["Ga", 0.0, 0.5, 0.3878], ["Ga", 0.1667, 0.8333, 0.3878], ["Ga", 0.0, 0.0, 0.3878], ["Ga", 0.1667, 0.3333, 0.3878], ["Ga", 0.3333, 0.6667, 0.3878], ["Ga", 0.3333, 0.1667, 0.3878], ["Ga", 0.5, 0.5, 0.3878], ["Ga", 0.6667, 0.8333, 0.3878], ["Ga", 0.5, 0.0, 0.3878], ["Ga", 0.6667, 0.3333, 0.3878], ["Ga", 0.8333, 0.6667, 0.3878], ["Ga", 0.8333, 0.1667, 0.3878], ["N", 0.1667, 0.6667, 0.3737], ["N", 0.3333, 1.0, 0.3737], ["N", 0.1667, 0.1667, 0.3737], ["N", 0.3333, 0.5, 0.3737], ["N", 0.5, 0.8333, 0.3737], ["N", 0.5, 0.3333, 0.3737], ["N", 0.6667, 0.6667, 0.3737], ["N", 0.8333, 1.0, 0.3737], ["N", 0.6667, 0.1667, 0.3737], ["N", 0.8333, 0.5, 0.3737], ["N", 0.0, 0.8333, 0.3737], ["N", 1.0, 0.3333, 0.3737], ["H", 0.3333, 1.0, 0.3513], ["H", 0.1667, 0.1667, 0.3513], ["H", 0.3333, 0.5, 0.3513], ["H", 0.5, 0.8333, 0.3513], ["H", 0.6667, 0.6667, 0.3513], ["H", 0.6667, 0.1667, 0.3513], ["H", 0.8333, 0.5, 0.3513], ["H", 0.0, 0.8333, 0.3513], ["H", 1.0, 0.3333, 0.3513], ["Ga", 0.004, 0.4981, 0.0015], ["Ga", 0.1696, 0.8261, 0.0017], ["Ga", 0.9987, 0.9989, 0.9987], ["Ga", 0.1649, 0.3303, 0.0009], ["Ga", 0.3382, 0.6546, 0.9972], ["Ga", 0.3371, 0.1739, 0.0008], ["Ga", 0.5104, 0.5003, 0.0013], ["Ga", 0.6705, 0.8305, 0.0004], ["Ga", 0.5026, 0.994, 0.9994], ["Ga", 0.6704, 0.3295, 0.0016], ["Ga", 0.8348, 0.6654, 0.001], ["Ga", 0.8357, 0.1653, 0.9999], ["N", 0.1757, 0.6635, 0.0142], ["N", 0.3365, 0.0002, 0.0119], ["N", 0.165, 0.1625, 0.0134], ["N", 0.3368, 0.4909, 0.0143], ["N", 0.4999, 0.8274, 0.0132], ["N", 0.5048, 0.3325, 0.0161], ["N", 0.6691, 0.6665, 0.0156], ["N", 0.8345, 0.9983, 0.0142], ["N", 0.6669, 0.1604, 0.0136], ["N", 0.8365, 0.4983, 0.0143], ["N", 0.0053, 0.8345, 0.0131], ["N", 0.0009, 0.3313, 0.0149], ["Ga", 0.1687, 0.666, 0.0571], ["Ga", 0.3345, 0.0005, 0.0565], ["Ga", 0.1661, 0.1659, 0.0568], ["Ga", 0.334, 0.4992, 0.057], ["Ga", 0.4997, 0.8319, 0.0564], ["Ga", 0.5006, 0.3337, 0.058], ["Ga", 0.6665, 0.6667, 0.0577], ["Ga", 0.8334, 0.9997, 0.0569], ["Ga", 0.6668, 0.1655, 0.0569], ["Ga", 0.8336, 0.4998, 0.0572], ["Ga", 0.0005, 0.834, 0.0567], ["Ga", 0.0001, 0.3329, 0.0574], ["N", 0.0, 0.5, 0.071], ["N", 0.1667, 0.8333, 0.071], ["N", 0.0, 0.0, 0.071], ["N", 0.1667, 0.3333, 0.071], ["N", 0.3333, 0.6667, 0.071], ["N", 0.3333, 0.1667, 0.071], ["N", 0.5, 0.5, 0.071], ["N", 0.6667, 0.8333, 0.071], ["N", 0.5, 0.0, 0.071], ["N", 0.6667, 0.3333, 0.071], ["N", 0.8333, 0.6667, 0.071], ["N", 0.8333, 0.1667, 0.071], ["Ga", 0.0, 0.5, 0.114], ["Ga", 0.1667, 0.8333, 0.114], ["Ga", 0.0, 0.0, 0.114], ["Ga", 0.1667, 0.3333, 0.114], ["Ga", 0.3333, 0.6667, 0.114], ["Ga", 0.3333, 0.1667, 0.114], ["Ga", 0.5, 0.5, 0.114], ["Ga", 0.6667, 0.8333, 0.114], ["Ga", 0.5, 0.0, 0.114], ["Ga", 0.6667, 0.3333, 0.114], ["Ga", 0.8333, 0.6667, 0.114], ["Ga", 0.8333, 0.1667, 0.114], ["N", 0.1667, 0.6667, 0.128], ["N", 0.3333, 1.0, 0.128], ["N", 0.1667, 0.1667, 0.128], ["N", 0.3333, 0.5, 0.128], ["N", 0.5, 0.8333, 0.128], ["N", 0.5, 0.3333, 0.128], ["N", 0.6667, 0.6667, 0.128], ["N", 0.8333, 1.0, 0.128], ["N", 0.6667, 0.1667, 0.128], ["N", 0.8333, 0.5, 0.128], ["N", 0.0, 0.8333, 0.128], ["N", 1.0, 0.3333, 0.128], ["Ga", 0.1667, 0.6667, 0.171], ["Ga", 0.3333, 1.0, 0.171], ["Ga", 0.1667, 0.1667, 0.171], ["Ga", 0.3333, 0.5, 0.171], ["Ga", 0.5, 0.8333, 0.171], ["Ga", 0.5, 0.3333, 0.171], ["Ga", 0.6667, 0.6667, 0.171], ["Ga", 0.8333, 1.0, 0.171], ["Ga", 0.6667, 0.1667, 0.171], ["Ga", 0.8333, 0.5, 0.171], ["Ga", 0.0, 0.8333, 0.171], ["Ga", 1.0, 0.3333, 0.171], ["N", 0.0, 0.5, 0.185], ["N", 0.1667, 0.8333, 0.185], ["N", 0.0, 0.0, 0.185], ["N", 0.1667, 0.3333, 0.185], ["N", 0.3333, 0.6667, 0.185], ["N", 0.3333, 0.1667, 0.185], ["N", 0.5, 0.5, 0.185], ["N", 0.6667, 0.8333, 0.185], ["N", 0.5, 0.0, 0.185], ["N", 0.6667, 0.3333, 0.185], ["N", 0.8333, 0.6667, 0.185], ["N", 0.8333, 0.1667, 0.185], ["Ga", 0.0, 0.5, 0.228], ["Ga", 0.1667, 0.8333, 0.228], ["Ga", 0.0, 0.0, 0.228], ["Ga", 0.1667, 0.3333, 0.228], ["Ga", 0.3333, 0.6667, 0.228], ["Ga", 0.3333, 0.1667, 0.228], ["Ga", 0.5, 0.5, 0.228], ["Ga", 0.6667, 0.8333, 0.228], ["Ga", 0.5, 0.0, 0.228], ["Ga", 0.6667, 0.3333, 0.228], ["Ga", 0.8333, 0.6667, 0.228], ["Ga", 0.8333, 0.1667, 0.228], ["N", 0.1667, 0.6667, 0.242], ["N", 0.3333, 1.0, 0.242], ["N", 0.1667, 0.1667, 0.242], ["N", 0.3333, 0.5, 0.242], ["N", 0.5, 0.8333, 0.242], ["N", 0.5, 0.3333, 0.242], ["N", 0.6667, 0.6667, 0.242], ["N", 0.8333, 1.0, 0.242], ["N", 0.6667, 0.1667, 0.242], ["N", 0.8333, 0.5, 0.242], ["N", 0.0, 0.8333, 0.242], ["N", 1.0, 0.3333, 0.242], ["H", 0.3333, 1.0, 0.2644], ["H", 0.1667, 0.1667, 0.2644], ["H", 0.3333, 0.5, 0.2644], ["H", 0.5, 0.8333, 0.2644], ["H", 0.6667, 0.6667, 0.2644], ["H", 0.6667, 0.1667, 0.2644], ["H", 0.8333, 0.5, 0.2644], ["H", 0.0, 0.8333, 0.2644], ["H", 1.0, 0.3333, 0.2644], ["B", 0.5265, 0.3371, 0.9579], ["B", 0.4971, 0.5414, 0.6774], ["O", 0.974, 0.32, 0.8964], ["O", 0.5572, 0.5881, 0.7045], ["O", 0.2625, 0.6235, 0.7529], ["Hf", 0.5163, 0.7677, 0.9339], ["B", 0.3901, 0.8816, 0.8814], ["B", 0.0498, 0.7131, 0.8992], ["O", 0.3041, 0.7506, 0.8745], ["B", 0.7668, 0.4167, 0.8716], ["B", 0.2345, 0.1316, 0.7554], ["N", 0.7498, 0.3048, 0.8836], ["B", 0.4489, 0.0857, 0.8441], ["B", 0.5643, 0.3606, 0.6698], ["N", 0.5069, 0.4089, 0.7425], ["O", 0.2399, 0.315, 0.8297], ["N", 0.5509, 0.4816, 0.9576], ["O", 0.9814, 0.2892, 0.6922], ["O", 0.7466, 0.176, 0.7092], ["Hf", 0.3377, 0.2896, 0.8615], ["N", 0.9902, 0.2513, 0.8006], ["O", 0.5963, 0.68, 0.8092], ["B", 0.6068, 0.0127, 0.8216], ["B", 0.8402, 0.221, 0.687], ["B", 0.5391, 0.3683, 0.7702], ["O", 0.8999, 0.8021, 0.7799], ["O", 0.4651, 0.5934, 0.9084], ["N", 0.5101, 0.0524, 0.6619], ["B", 0.0752, 0.6207, 0.9454], ["N", 0.2458, 0.1233, 0.6549], ["Hf", 0.9912, 0.1885, 0.9338], ["B", 0.8935, 0.6722, 0.863], ["N", 0.1636, 0.5074, 0.7977], ["Hf", 0.8682, 0.8373, 0.9314], ["Hf", 0.6329, 0.6356, 0.8803], ["N", 0.4996, 0.2858, 0.6959], ["O", 0.629, 0.3069, 0.9616], ["O", 0.9954, 0.0274, 0.6575], ["O", 0.4326, 0.1954, 0.8436], ["B", 0.6963, 0.5801, 0.9463], ["O", 0.2037, 0.9932, 0.9537], ["B", 0.0771, 0.5722, 0.6777], ["N", 0.8202, 0.6755, 0.9608], ["O", 0.6776, 0.0331, 0.8459], ["N", 0.1396, 0.2851, 0.6549], ["N", 0.8359, 0.7054, 0.6559], ["B", 0.9137, 0.6784, 0.6766], ["B", 0.3891, 0.698, 0.6724], ["O", 0.5745, 0.4615, 0.7935], ["O", 0.8239, 0.4735, 0.7572], ["Hf", 0.3439, 0.0791, 0.6873], ["O", 0.9714, 0.0087, 0.9572], ["B", 0.3136, 0.5613, 0.8036], ["O", 0.5983, 0.7769, 0.8551], ["Hf", 0.5265, 0.0632, 0.77], ["O", 0.1427, 0.762, 0.9583], ["B", 0.5837, 0.5498, 0.7315], ["O", 0.1435, 0.087, 0.8614], ["O", 0.6784, 0.825, 0.9596], ["Hf", 0.7988, 0.9809, 0.8689], ["O", 0.0728, 0.6201, 0.9156], ["O", 0.4119, 0.9975, 0.8673], ["O", 0.6917, 0.6535, 0.7473], ["O", 0.231, 0.8891, 0.7022], ["O", 0.7117, 0.5932, 0.9161], ["B", 0.1928, 0.8077, 0.7811], ["O", 0.9642, 0.1792, 0.8566], ["O", 0.7136, 0.8354, 0.9044], ["O", 0.7747, 0.1037, 0.9018], ["O", 0.4114, 0.0753, 0.9264], ["B", 0.4597, 0.9872, 0.932], ["O", 0.9862, 0.6137, 0.6672], ["N", 0.3744, 0.6633, 0.826], ["O", 0.5061, 0.9806, 0.7297], ["B", 0.5148, 0.7098, 0.8318], ["O", 0.8413, 0.7593, 0.8654], ["Hf", 0.1721, 0.6479, 0.8413], ["O", 0.8053, 0.2503, 0.7696], ["Hf", 0.3469, 0.4323, 0.9375], ["O", 0.981, 0.0417, 0.9008], ["B", 0.8895, 0.1915, 0.7789], ["O", 0.0197, 0.4438, 0.7534], ["B", 0.1477, 0.5245, 0.7665], ["B", 0.3302, 0.1037, 0.9451], ["B", 0.6439, 0.1875, 0.6594], ["B", 0.1341, 0.1513, 0.6584], ["O", 0.5067, 0.0558, 0.8191], ["B", 0.8813, 0.3907, 0.7602], ["B", 0.8201, 0.2391, 0.8948], ["O", 0.101, 0.7478, 0.7577], ["O", 0.3849, 0.5068, 0.7886], ["Hf", 0.2903, 0.7841, 0.7268], ["N", 0.7735, 0.1712, 0.6583], ["O", 0.4936, 0.9498, 0.9576], ["O", 0.1541, 0.612, 0.7011], ["O", 0.913, 0.7301, 0.7049], ["N", 0.2207, 0.2593, 0.9021], ["N", 0.8568, 0.0563, 0.7652], ["N", 0.0259, 0.6862, 0.8681], ["B", 0.5165, 0.5429, 0.7964], ["O", 0.1564, 0.3216, 0.9591], ["O", 0.4627, 0.9034, 0.9089], ["B", 0.0687, 0.3449, 0.6685], ["O", 0.0224, 0.507, 0.9615], ["Hf", 0.834, 0.8629, 0.6781], ["O", 0.6747, 0.863, 0.6578], ["O", 0.8717, 0.9589, 0.8256], ["N", 0.777, 0.9416, 0.7132], ["O", 0.0735, 0.4699, 0.6568], ["B", 0.8236, 0.0121, 0.7377], ["B", 0.1168, 0.1269, 0.8885], ["N", 0.3068, 0.1601, 0.7294], ["N", 0.3759, 0.2361, 0.9583], ["Hf", 0.6156, 0.9801, 0.6919], ["Hf", 0.8902, 0.6741, 0.749], ["O", 0.8562, 0.1826, 0.9602], ["N", 0.1683, 0.1094, 0.7804], ["O", 0.1656, 0.769, 0.8093], ["O", 0.5349, 0.2429, 0.773], ["N", 0.3634, 0.6154, 0.9576], ["O", 0.774, 0.5266, 0.8591], ["O", 0.327, 0.9039, 0.7705], ["O", 0.5, 0.4764, 0.8584], ["O", 0.4381, 0.7781, 0.6975], ["Hf", 0.0818, 0.1351, 0.8173], ["B", 0.0038, 0.3115, 0.8656], ["Hf", 0.7738, 0.8648, 0.7908], ["B", 0.1312, 0.8617, 0.9409], ["N", 0.5276, 0.4616, 0.6579], ["B", 0.4358, 0.2899, 0.7223], ["O", 0.4131, 0.5908, 0.6662], ["O", 0.3263, 0.7333, 0.6514], ["N", 0.0575, 0.4238, 0.8452], ["B", 0.0636, 0.3859, 0.815], ["N", 0.652, 0.3188, 0.6544], ["N", 0.0489, 0.8276, 0.9157], ["O", 0.6212, 0.9642, 0.7946]]}, "structure_after_r2scan": {"lattice_angstrom": [[9.567, 5.524, 0.0], [-9.567, 5.524, 0.0], [0.0, 0.0, 45.566]], "sites_fractional": [["Ga", 0.9996, 0.4967, 0.616], ["Ga", 0.1648, 0.8328, 0.61], ["Ga", 0.9981, 0.0032, 0.6132], ["Ga", 0.1675, 0.3348, 0.6144], ["Ga", 0.3325, 0.6701, 0.615], ["Ga", 0.3253, 0.1667, 0.6165], ["Ga", 0.5, 0.4952, 0.6185], ["Ga", 0.6628, 0.8348, 0.6165], ["Ga", 0.4968, 0.0024, 0.6195], ["Ga", 0.6636, 0.3362, 0.6142], ["Ga", 0.8283, 0.667, 0.6166], ["Ga", 0.8262, 0.1685, 0.6179], ["N", 0.1609, 0.6638, 0.601], ["N", 0.3322, 0.0005, 0.6026], ["N", 0.1626, 0.1673, 0.5994], ["N", 0.3349, 0.5033, 0.6025], ["N", 0.5004, 0.8393, 0.6022], ["N", 0.4929, 0.3296, 0.6008], ["N", 0.6621, 0.6676, 0.6022], ["N", 0.83, 0.0024, 0.6024], ["N", 0.6616, 0.1654, 0.6011], ["N", 0.8361, 0.504, 0.6023], ["N", 0.9989, 0.8357, 0.6014], ["N", 0.9959, 0.3312, 0.6017], ["Ga", 0.1657, 0.6648, 0.5579], ["Ga", 0.336, 0.0022, 0.5589], ["Ga", 0.1668, 0.1671, 0.5578], ["Ga", 0.3346, 0.5002, 0.5594], ["Ga", 0.5012, 0.8355, 0.5594], ["Ga", 0.4988, 0.3332, 0.5588], ["Ga", 0.665, 0.6665, 0.5595], ["Ga", 0.832, 0.0008, 0.5592], ["Ga", 0.6659, 0.1659, 0.5591], ["Ga", 0.8339, 0.5005, 0.5591], ["Ga", 0.9986, 0.8334, 0.5581], ["Ga", 0.9986, 0.332, 0.559], ["N", 0.0, 0.5, 0.5447], ["N", 0.1667, 0.8333, 0.5447], ["N", 0.0, 0.0, 0.5447], ["N", 0.1667, 0.3333, 0.5447], ["N", 0.3333, 0.6667, 0.5447], ["N", 0.3333, 0.1667, 0.5447], ["N", 0.5, 0.5, 0.5447], ["N", 0.6667, 0.8333, 0.5447], ["N", 0.5, 0.0, 0.5447], ["N", 0.6667, 0.3333, 0.5447], ["N", 0.8333, 0.6667, 0.5447], ["N", 0.8333, 0.1667, 0.5447], ["Ga", 0.0, 0.5, 0.5018], ["Ga", 0.1667, 0.8333, 0.5018], ["Ga", 0.0, 0.0, 0.5018], ["Ga", 0.1667, 0.3333, 0.5018], ["Ga", 0.3333, 0.6667, 0.5018], ["Ga", 0.3333, 0.1667, 0.5018], ["Ga", 0.5, 0.5, 0.5018], ["Ga", 0.6667, 0.8333, 0.5018], ["Ga", 0.5, 0.0, 0.5018], ["Ga", 0.6667, 0.3333, 0.5018], ["Ga", 0.8333, 0.6667, 0.5018], ["Ga", 0.8333, 0.1667, 0.5018], ["N", 0.1667, 0.6667, 0.4877], ["N", 0.3333, 1.0, 0.4877], ["N", 0.1667, 0.1667, 0.4877], ["N", 0.3333, 0.5, 0.4877], ["N", 0.5, 0.8333, 0.4877], ["N", 0.5, 0.3333, 0.4877], ["N", 0.6667, 0.6667, 0.4877], ["N", 0.8333, 1.0, 0.4877], ["N", 0.6667, 0.1667, 0.4877], ["N", 0.8333, 0.5, 0.4877], ["N", 0.0, 0.8333, 0.4877], ["N", 1.0, 0.3333, 0.4877], ["Ga", 0.1667, 0.6667, 0.4448], ["Ga", 0.3333, 1.0, 0.4448], ["Ga", 0.1667, 0.1667, 0.4448], ["Ga", 0.3333, 0.5, 0.4448], ["Ga", 0.5, 0.8333, 0.4448], ["Ga", 0.5, 0.3333, 0.4448], ["Ga", 0.6667, 0.6667, 0.4448], ["Ga", 0.8333, 1.0, 0.4448], ["Ga", 0.6667, 0.1667, 0.4448], ["Ga", 0.8333, 0.5, 0.4448], ["Ga", 0.0, 0.8333, 0.4448], ["Ga", 1.0, 0.3333, 0.4448], ["N", 0.0, 0.5, 0.4307], ["N", 0.1667, 0.8333, 0.4307], ["N", 0.0, 0.0, 0.4307], ["N", 0.1667, 0.3333, 0.4307], ["N", 0.3333, 0.6667, 0.4307], ["N", 0.3333, 0.1667, 0.4307], ["N", 0.5, 0.5, 0.4307], ["N", 0.6667, 0.8333, 0.4307], ["N", 0.5, 0.0, 0.4307], ["N", 0.6667, 0.3333, 0.4307], ["N", 0.8333, 0.6667, 0.4307], ["N", 0.8333, 0.1667, 0.4307], ["Ga", 0.0, 0.5, 0.3878], ["Ga", 0.1667, 0.8333, 0.3878], ["Ga", 0.0, 0.0, 0.3878], ["Ga", 0.1667, 0.3333, 0.3878], ["Ga", 0.3333, 0.6667, 0.3878], ["Ga", 0.3333, 0.1667, 0.3878], ["Ga", 0.5, 0.5, 0.3878], ["Ga", 0.6667, 0.8333, 0.3878], ["Ga", 0.5, 0.0, 0.3878], ["Ga", 0.6667, 0.3333, 0.3878], ["Ga", 0.8333, 0.6667, 0.3878], ["Ga", 0.8333, 0.1667, 0.3878], ["N", 0.1667, 0.6667, 0.3737], ["N", 0.3333, 1.0, 0.3737], ["N", 0.1667, 0.1667, 0.3737], ["N", 0.3333, 0.5, 0.3737], ["N", 0.5, 0.8333, 0.3737], ["N", 0.5, 0.3333, 0.3737], ["N", 0.6667, 0.6667, 0.3737], ["N", 0.8333, 1.0, 0.3737], ["N", 0.6667, 0.1667, 0.3737], ["N", 0.8333, 0.5, 0.3737], ["N", 0.0, 0.8333, 0.3737], ["N", 1.0, 0.3333, 0.3737], ["H", 0.3333, 1.0, 0.3513], ["H", 0.1667, 0.1667, 0.3513], ["H", 0.3333, 0.5, 0.3513], ["H", 0.5, 0.8333, 0.3513], ["H", 0.6667, 0.6667, 0.3513], ["H", 0.6667, 0.1667, 0.3513], ["H", 0.8333, 0.5, 0.3513], ["H", 0.0, 0.8333, 0.3513], ["H", 1.0, 0.3333, 0.3513], ["Ga", 0.0045, 0.5014, 0.001], ["Ga", 0.1706, 0.8295, 0.0018], ["Ga", 0.9979, 0.0003, 0.998], ["Ga", 0.165, 0.333, 0.0005], ["Ga", 0.3384, 0.6576, 0.9969], ["Ga", 0.3373, 0.1772, 0.0009], ["Ga", 0.5113, 0.5038, 0.0011], ["Ga", 0.6704, 0.8335, 0.0004], ["Ga", 0.503, 0.9965, 0.9995], ["Ga", 0.6707, 0.3317, 0.0014], ["Ga", 0.836, 0.6693, 0.0006], ["Ga", 0.8363, 0.1676, 0.0], ["N", 0.1758, 0.6664, 0.0143], ["N", 0.3373, 0.0034, 0.0122], ["N", 0.1645, 0.1646, 0.0133], ["N", 0.3373, 0.4935, 0.0141], ["N", 0.4999, 0.8298, 0.0135], ["N", 0.5055, 0.3354, 0.0162], ["N", 0.6698, 0.6692, 0.0157], ["N", 0.8354, 0.0008, 0.0143], ["N", 0.6674, 0.1629, 0.0137], ["N", 0.8369, 0.5009, 0.0141], ["N", 0.0065, 0.8376, 0.0133], ["N", 0.0018, 0.3349, 0.0148], ["Ga", 0.1687, 0.6662, 0.0569], ["Ga", 0.3346, 0.0009, 0.0564], ["Ga", 0.1657, 0.1661, 0.0565], ["Ga", 0.334, 0.4994, 0.0567], ["Ga", 0.4994, 0.8321, 0.0563], ["Ga", 0.5008, 0.3342, 0.0579], ["Ga", 0.6666, 0.6669, 0.0576], ["Ga", 0.8336, 0.9999, 0.0568], ["Ga", 0.6667, 0.1658, 0.0568], ["Ga", 0.8337, 0.5002, 0.0569], ["Ga", 0.0006, 0.8346, 0.0566], ["Ga", 0.0002, 0.3335, 0.0572], ["N", 0.0, 0.5, 0.071], ["N", 0.1667, 0.8333, 0.071], ["N", 0.0, 0.0, 0.071], ["N", 0.1667, 0.3333, 0.071], ["N", 0.3333, 0.6667, 0.071], ["N", 0.3333, 0.1667, 0.071], ["N", 0.5, 0.5, 0.071], ["N", 0.6667, 0.8333, 0.071], ["N", 0.5, 0.0, 0.071], ["N", 0.6667, 0.3333, 0.071], ["N", 0.8333, 0.6667, 0.071], ["N", 0.8333, 0.1667, 0.071], ["Ga", 0.0, 0.5, 0.114], ["Ga", 0.1667, 0.8333, 0.114], ["Ga", 0.0, 0.0, 0.114], ["Ga", 0.1667, 0.3333, 0.114], ["Ga", 0.3333, 0.6667, 0.114], ["Ga", 0.3333, 0.1667, 0.114], ["Ga", 0.5, 0.5, 0.114], ["Ga", 0.6667, 0.8333, 0.114], ["Ga", 0.5, 0.0, 0.114], ["Ga", 0.6667, 0.3333, 0.114], ["Ga", 0.8333, 0.6667, 0.114], ["Ga", 0.8333, 0.1667, 0.114], ["N", 0.1667, 0.6667, 0.128], ["N", 0.3333, 1.0, 0.128], ["N", 0.1667, 0.1667, 0.128], ["N", 0.3333, 0.5, 0.128], ["N", 0.5, 0.8333, 0.128], ["N", 0.5, 0.3333, 0.128], ["N", 0.6667, 0.6667, 0.128], ["N", 0.8333, 1.0, 0.128], ["N", 0.6667, 0.1667, 0.128], ["N", 0.8333, 0.5, 0.128], ["N", 0.0, 0.8333, 0.128], ["N", 1.0, 0.3333, 0.128], ["Ga", 0.1667, 0.6667, 0.171], ["Ga", 0.3333, 1.0, 0.171], ["Ga", 0.1667, 0.1667, 0.171], ["Ga", 0.3333, 0.5, 0.171], ["Ga", 0.5, 0.8333, 0.171], ["Ga", 0.5, 0.3333, 0.171], ["Ga", 0.6667, 0.6667, 0.171], ["Ga", 0.8333, 1.0, 0.171], ["Ga", 0.6667, 0.1667, 0.171], ["Ga", 0.8333, 0.5, 0.171], ["Ga", 0.0, 0.8333, 0.171], ["Ga", 1.0, 0.3333, 0.171], ["N", 0.0, 0.5, 0.185], ["N", 0.1667, 0.8333, 0.185], ["N", 0.0, 0.0, 0.185], ["N", 0.1667, 0.3333, 0.185], ["N", 0.3333, 0.6667, 0.185], ["N", 0.3333, 0.1667, 0.185], ["N", 0.5, 0.5, 0.185], ["N", 0.6667, 0.8333, 0.185], ["N", 0.5, 0.0, 0.185], ["N", 0.6667, 0.3333, 0.185], ["N", 0.8333, 0.6667, 0.185], ["N", 0.8333, 0.1667, 0.185], ["Ga", 0.0, 0.5, 0.228], ["Ga", 0.1667, 0.8333, 0.228], ["Ga", 0.0, 0.0, 0.228], ["Ga", 0.1667, 0.3333, 0.228], ["Ga", 0.3333, 0.6667, 0.228], ["Ga", 0.3333, 0.1667, 0.228], ["Ga", 0.5, 0.5, 0.228], ["Ga", 0.6667, 0.8333, 0.228], ["Ga", 0.5, 0.0, 0.228], ["Ga", 0.6667, 0.3333, 0.228], ["Ga", 0.8333, 0.6667, 0.228], ["Ga", 0.8333, 0.1667, 0.228], ["N", 0.1667, 0.6667, 0.242], ["N", 0.3333, 1.0, 0.242], ["N", 0.1667, 0.1667, 0.242], ["N", 0.3333, 0.5, 0.242], ["N", 0.5, 0.8333, 0.242], ["N", 0.5, 0.3333, 0.242], ["N", 0.6667, 0.6667, 0.242], ["N", 0.8333, 1.0, 0.242], ["N", 0.6667, 0.1667, 0.242], ["N", 0.8333, 0.5, 0.242], ["N", 0.0, 0.8333, 0.242], ["N", 1.0, 0.3333, 0.242], ["H", 0.3333, 1.0, 0.2644], ["H", 0.1667, 0.1667, 0.2644], ["H", 0.3333, 0.5, 0.2644], ["H", 0.5, 0.8333, 0.2644], ["H", 0.6667, 0.6667, 0.2644], ["H", 0.6667, 0.1667, 0.2644], ["H", 0.8333, 0.5, 0.2644], ["H", 0.0, 0.8333, 0.2644], ["H", 1.0, 0.3333, 0.2644], ["B", 0.5279, 0.345, 0.9582], ["B", 0.4876, 0.5418, 0.6774], ["O", 0.9763, 0.3313, 0.8971], ["O", 0.527, 0.5758, 0.7058], ["O", 0.2561, 0.628, 0.7529], ["Hf", 0.5157, 0.7748, 0.9338], ["B", 0.3937, 0.8994, 0.8814], ["B", 0.0615, 0.7218, 0.8995], ["O", 0.3091, 0.772, 0.8722], ["B", 0.7699, 0.4293, 0.8724], ["B", 0.2275, 0.1301, 0.7553], ["N", 0.7524, 0.3185, 0.8852], ["B", 0.449, 0.0974, 0.8445], ["B", 0.56, 0.3623, 0.6702], ["N", 0.4981, 0.4033, 0.7432], ["O", 0.2376, 0.3232, 0.8286], ["N", 0.5527, 0.4888, 0.9578], ["O", 0.9815, 0.2907, 0.6925], ["O", 0.7444, 0.1813, 0.709], ["Hf", 0.3368, 0.2996, 0.8601], ["N", 0.984, 0.256, 0.8013], ["O", 0.5945, 0.683, 0.809], ["B", 0.6017, 0.0157, 0.8228], ["B", 0.8404, 0.2253, 0.6871], ["B", 0.5325, 0.3671, 0.771], ["O", 0.8876, 0.8046, 0.7798], ["O", 0.4672, 0.5996, 0.9088], ["N", 0.5121, 0.0548, 0.6621], ["B", 0.0869, 0.6303, 0.9454], ["N", 0.2452, 0.125, 0.6549], ["Hf", 0.9887, 0.1929, 0.9335], ["B", 0.8981, 0.6823, 0.8651], ["N", 0.1616, 0.5113, 0.7977], ["Hf", 0.8728, 0.841, 0.9288], ["Hf", 0.6321, 0.6433, 0.8802], ["N", 0.4963, 0.2874, 0.6962], ["O", 0.6297, 0.3136, 0.9618], ["O", 0.9955, 0.032, 0.6571], ["O", 0.4327, 0.207, 0.8423], ["B", 0.698, 0.5892, 0.9465], ["O", 0.2048, 0.0004, 0.9544], ["B", 0.076, 0.5752, 0.6776], ["N", 0.8229, 0.6842, 0.9608], ["O", 0.6757, 0.0422, 0.847], ["N", 0.1412, 0.2894, 0.6551], ["N", 0.8363, 0.7107, 0.6559], ["B", 0.9142, 0.6832, 0.6765], ["B", 0.3869, 0.7042, 0.6718], ["O", 0.5703, 0.4637, 0.7937], ["O", 0.818, 0.4788, 0.7582], ["Hf", 0.3422, 0.0801, 0.6876], ["O", 0.9676, 0.0082, 0.9569], ["B", 0.3115, 0.5638, 0.8036], ["O", 0.6008, 0.7832, 0.8544], ["Hf", 0.5219, 0.0645, 0.7709], ["O", 0.1489, 0.7701, 0.959], ["B", 0.5703, 0.543, 0.7314], ["O", 0.1451, 0.0968, 0.8612], ["O", 0.6716, 0.8288, 0.9603], ["Hf", 0.7994, 0.9919, 0.8693], ["O", 0.0956, 0.6351, 0.9156], ["O", 0.42, 0.0218, 0.8695], ["O", 0.6839, 0.6478, 0.7451], ["O", 0.2283, 0.889, 0.7011], ["O", 0.7134, 0.6038, 0.9162], ["B", 0.1866, 0.8127, 0.7806], ["O", 0.9651, 0.1884, 0.8576], ["O", 0.7125, 0.8451, 0.9046], ["O", 0.7781, 0.116, 0.9028], ["O", 0.4128, 0.0842, 0.9274], ["B", 0.4595, 0.9945, 0.9325], ["O", 0.9871, 0.6188, 0.6669], ["N", 0.3718, 0.6616, 0.8267], ["O", 0.5058, 0.9821, 0.7304], ["B", 0.5133, 0.711, 0.8317], ["O", 0.8501, 0.7722, 0.87], ["Hf", 0.1737, 0.6556, 0.8406], ["O", 0.799, 0.255, 0.7702], ["Hf", 0.3443, 0.4361, 0.9368], ["O", 0.984, 0.0487, 0.9011], ["B", 0.8844, 0.1973, 0.7794], ["O", 0.0134, 0.4482, 0.754], ["B", 0.1423, 0.5279, 0.7667], ["B", 0.3304, 0.1117, 0.9455], ["B", 0.6438, 0.1909, 0.6596], ["B", 0.1348, 0.1553, 0.6583], ["O", 0.4998, 0.0559, 0.8201], ["B", 0.8752, 0.3954, 0.7608], ["B", 0.8226, 0.2519, 0.8957], ["O", 0.095, 0.7543, 0.7572], ["O", 0.3839, 0.5137, 0.7874], ["Hf", 0.2877, 0.7867, 0.7268], ["N", 0.7754, 0.1787, 0.6583], ["O", 0.4927, 0.956, 0.9582], ["O", 0.154, 0.6139, 0.7008], ["O", 0.9124, 0.734, 0.7048], ["N", 0.223, 0.2683, 0.9022], ["N", 0.8518, 0.062, 0.7657], ["N", 0.0284, 0.6904, 0.869], ["B", 0.5146, 0.5477, 0.7956], ["O", 0.1551, 0.3246, 0.9591], ["O", 0.46, 0.911, 0.9093], ["B", 0.0682, 0.347, 0.6688], ["O", 0.026, 0.515, 0.9611], ["Hf", 0.838, 0.8695, 0.6788], ["O", 0.6785, 0.8672, 0.658], ["O", 0.8723, 0.9644, 0.827], ["N", 0.7765, 0.9442, 0.7137], ["O", 0.0714, 0.4714, 0.6569], ["B", 0.8213, 0.016, 0.7384], ["B", 0.1196, 0.1355, 0.8884], ["N", 0.3008, 0.1563, 0.7292], ["N", 0.3766, 0.2438, 0.9589], ["Hf", 0.6157, 0.9823, 0.6931], ["Hf", 0.8825, 0.6781, 0.749], ["O", 0.8552, 0.1851, 0.9607], ["N", 0.1608, 0.1074, 0.7802], ["O", 0.16, 0.7729, 0.8088], ["O", 0.527, 0.2411, 0.7744], ["N", 0.3604, 0.6194, 0.9572], ["O", 0.7747, 0.5398, 0.8601], ["O", 0.3225, 0.9075, 0.7702], ["O", 0.4996, 0.4859, 0.8581], ["O", 0.4364, 0.782, 0.6971], ["Hf", 0.0801, 0.1421, 0.817], ["B", 0.0045, 0.3214, 0.8661], ["Hf", 0.7693, 0.8736, 0.7925], ["B", 0.1368, 0.8692, 0.9414], ["N", 0.5246, 0.4646, 0.6584], ["B", 0.4299, 0.2874, 0.7227], ["O", 0.4135, 0.5994, 0.6643], ["O", 0.3224, 0.739, 0.651], ["N", 0.0567, 0.432, 0.8455], ["B", 0.0599, 0.3915, 0.8153], ["N", 0.6493, 0.3213, 0.6549], ["N", 0.0571, 0.8339, 0.9159], ["O", 0.6151, 0.9628, 0.7963]]}, "definitions": "The barrier for holes is the channel's valence edge less the insulator's, and that for electrons is the insulator's conduction edge less the channel's. By our own rule, the glass's valence edge passes over one filled level for every 20 anions, which in oxides usually puts it 0.2 to 0.7 eV under the highest, and with nitrogen can put it further. Its conduction edge passes over up to as many empty levels that are spread over fewer than ten atoms.", "run_times": ["r²SCAN and HSE06 on the channel's crystal (4 atoms): 11 s on 16 vCPUs (Intel Xeon).", "melt, quench and vibrations of the glass with PET-MAD, 6 runs (122 atoms): 2,668 to 2,915 s each on 4 vCPUs (AMD EPYC).", "r²SCAN relaxation of the glass in the DFT code, 6 runs (122 atoms): 206 to 900 s each on 16 vCPUs (AMD EPYC).", "levels of the glass in the DFT code, once with HSE06 and twice with dielectric-dependent PBE0, 6 runs (122 atoms): 377 to 585 s each on 16 vCPUs (AMD EPYC, Intel Xeon).", "melt and quench of the insulator on the channel with PET-MAD, 10 runs (305 atoms): 1,310 to 2,922 s each on 16 vCPUs (AMD EPYC).", "r²SCAN relaxation of the stack in the DFT code, 10 runs (395 atoms): 509 to 1,805 s each on 16 vCPUs (Intel Xeon)."]}